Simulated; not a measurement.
{"formula": "Sc2MgO", "space_group": "R3m", "property": "Bader charges", "method": {"name": "r²SCAN, with Bader's analysis of the density", "program": "our DFT code", "known_error": "In our tests on over 100 crystals, our DFT code's and VASP's mean charges of an element differed by 0.01 e in the median, and by about 0.3 e at most, in perchlorates, where our DFT code's match a calculation with all the electrons."}, "notes": ["Sites are numbered by element in the order of the structure's list, and are given only where an element's atoms differ by 0.05 e or more.", "A Bader charge is not an oxidation state: in a salt it's usually smaller, and in an alloy it also counts how the atoms share the space.", "Our own script averages the atoms' charges, and gives any maximum of the density on a bond between two like atoms of a non-metal or metalloid to those atoms.", "Electrons between the atoms, as in an electride, count as an atom's unless the density has a maximum there."], "caution": "The crystal's structure or ground state is in some doubt; see the notes after the results.", "structure": {"cell": {"a": 3.216, "c": 23.285}, "sites": [["Sc", "3a", 0, 0, 0], ["Sc", "3a", 0, 0, 0.2289], ["Mg", "3a", 0, 0, 0.4462], ["O", "3a", 0, 0, 0.6154]], "relaxed_in": "r²SCAN", "starting_structure": "a calculated one from the Alexandria database"}, "values": {"mean_charges_e": {"Sc": 1.12, "Mg": 0.16, "O": -1.61}, "charges_of_unlike_sites_e": {"Sc1": 1.23, "Sc2": 1.0}, "mean_basin_volumes_Å3": {"Sc": 14.9, "Mg": 20.5, "O": 12.4}, "electrons_outside_the_atoms_per_formula_unit": 0.78}, "ground_state": {"method": "r²SCAN", "program": "our DFT code", "energy_above_hull_meV_per_atom": 92, "magnetic_order": "antiferromagnetic"}, "notes_on_the_results": {"notes": ["The density has maxima away from the nuclei, whose 0.78 electrons per formula unit belong to no atom.", "The basins leave out 10% of the cell, where the density is under 0.001 electrons per bohr³ or belongs to no atom.", "The remaining notes are on the crystal's structure and ground state.", "Another structure of this formula, one from Alexandria in space group R-3m, lies 32 meV per atom below the crystal.", "DFT often gives a metal weak moments that the real one lacks, so this one's may not be real."]}, "run_times": {"this_property": ["Our DFT code, r²SCAN single point with Bader charges (8 atoms, 2,048 k-points, spin-polarised): 2.0 min on 16 vCPUs (AMD EPYC)."]}}